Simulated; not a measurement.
{"formula": "Sc6WO12", "space_group": "R-3", "property": "point defect", "of": {"defect": "W vacancy"}, "method": {"name": "HSE06 supercell at one k-point, with the atoms held where r²SCAN left them after a search in PBEsol, and corrected for its size", "program": "VASP 6.6.1, with our DFT code for the band gap and the permittivities, and pydefect 0.10.1 for the correction", "known_error": "This sort of defect wasn't checked systematically, but donors' levels deeper than 0.1 eV were 0.3 eV from measured ones on average, and anion vacancies' 0.5 eV."}, "notes": ["Charges from +4 to −6 were calculated, in a supercell of 114 atoms whose images lie 11.1 Å apart. There, at one mean-value k-point, away from Γ, VASP relaxed 82 defect structures with PBEsol, and then, with r²SCAN, the best at each charge that the defect held. A relaxation stops, often at its first step in the second functional, once it is predicted to gain under 4 meV more in the first or 8 meV in the second, and that gain is counted. One that runs out of steps may have up to 50 meV left. The size correction (after Kumagai and Oba) uses a static permittivity of 23 to 34 by axis.", "Only the nearest neighbours are listed, so longer bonds may be left out.", "In such a compound of W, HSE06's gap may be too wide as well as too narrow, and the levels' depths err with it.", "The remaining notes are on the crystal's structure and ground state.", "In a wide-gap oxide of Ti, V, Nb, Ta, Mo or W, the gap in r²SCAN is typically 0 to 15% below the measured edge of absorption, by our tests."], "caution": "Some of these results are doubtful; see the notes after them.", "structure": {"cell": {"a": 9.242, "c": 8.728}, "sites": [["Sc", "18f", 0.0331, 0.2498, 0.639], ["W", "3a", 0, 0, 0], ["O", "18f", 0.0243, 0.1848, 0.8796], ["O", "18f", 0.0242, 0.2169, 0.3945]], "relaxed_in": "r²SCAN", "starting_structure": "a calculated one from the Materials Cloud three-dimensional crystals database, as copied in the data set Massive Atomic Diversity"}, "values": {"host_band_gap_eV": 4.66, "stable_charges": null, "transition_levels": [{"charges": "+4/+3", "above_valence_band_eV": 0.99, "below_conduction_band_eV": 3.66}, {"charges": "+3/+1", "above_valence_band_eV": null, "below_conduction_band_eV": null}, {"charges": "+1/-1", "above_valence_band_eV": null, "below_conduction_band_eV": null}, {"charges": "-1/-2", "above_valence_band_eV": 1.99, "below_conduction_band_eV": 2.67}, {"charges": "-2/-6", "above_valence_band_eV": 2.6, "below_conduction_band_eV": 2.06}]}, "ground_state": {"method": "r²SCAN", "program": "our DFT code", "energy_above_hull_meV_per_atom": 0, "magnetic_order": "none"}, "notes_on_the_results": {"notes": ["VASP then ran HSE06 on twelve of the defect's structures and on the perfect cell, with the atoms held. Those are the states that were stable in r²SCAN or might become so, and the hybrid hasn't tested any other charge. The valence-band top is the perfect cell's highest level, moved by r²SCAN's step from its k-point to the true top, and the gap of 4.7 eV is HSE06's by our DFT code. These values leave out spin–orbit coupling, which narrows the ground state's gap by 0.07 eV.", "The study in r²SCAN has these doubts. The closed shell at a charge of +2 came out unstable beside a stable open one, from whose structure it wasn't started. So a lower form or spin of it may have been missed, and its energy and levels aren't settled. With the Fermi level at the conduction-band bottom, Sc on W's site and a distant vacancy of Sc together cost 3.2 eV less, so there this vacancy may turn into such a pair. The hybrid ran only on its structures, so a level beside a charge of +2 isn't settled here either.", "At a charge of 0 it was run only without spin, between two states that have spin. So a lower state there may have been missed, and the level that skips it isn't settled.", "As the Fermi level rises through the gap, the defect's charge seems to go from +4 to +3, then +1, then −1, then −2, then −6. (+4/+3) lies 0.99 eV above the valence-band top and 3.66 eV below the conduction-band bottom. (+3/+1) isn't settled, and came out 1.78 eV above the valence-band top and 2.87 eV below the conduction-band bottom. It takes more than one electron at once (negative U), and there the charge +2 lies 0.46 eV higher. (+1/−1) isn't settled, and came out 1.89 eV above the valence-band top and 2.77 eV below the conduction-band bottom. It takes more than one electron at once, but there the charge 0 lies 0.06 eV higher, so near that a negative U isn't shown. (−1/−2) lies 1.99 eV above the valence-band top and 2.67 eV below the conduction-band bottom. (−2/−6) lies 2.60 eV above the valence-band top and 2.06 eV below the conduction-band bottom. It takes more than one electron at once (negative U), and there the charge −3 lies 0.23 eV higher, −4 lies 0.46 eV higher and −5 lies 0.25 eV higher.", "Counting from the valence-band top, the study from r²SCAN's energies, in the same gap, has (+4/+3) at 1.20 eV; (+3/−1) at 1.69 eV; (−1/−2) at 1.98 eV; (−2/−6) at 2.42 eV. Not all of that study's levels are settled.", "At a charge of −6, its 6 nearest O (at first 1.92 Å away) move about 0.35 Å outwards. At a charge of −2, one O atom nearby moves 1.7 Å, into the empty site, and then has 2 O at 1.47 Å. At a charge of −1, with one unpaired electron and 89% of the atoms' spin on three O, one O atom nearby moves 1.7 Å, into the empty site, and then has 2 O at 1.37 Å. At a charge of +1, with one unpaired electron and 83% of the atoms' spin on two O, one O atom nearby moves 1.7 Å, into the empty site, and then has 2 O at 1.44 Å, while one other O atom moves 1.5 Å, and 5 atoms have between them formed 3 O–O bonds of 1.36 to 1.45 Å. At a charge of +3, with one unpaired electron and 86% of the atoms' spin on four O, one O atom nearby moves 1.6 Å, and then has 2 O at 1.39 to 1.42 Å, while 3 other O atoms move 0.9 to 1.4 Å, and 6 atoms have between them formed 4 O–O bonds of 1.38 to 1.42 Å.", "At a charge of +1, HSE06 leaves a force of 1.7 eV/Å, net of any in the perfect cell, on an atom, so that state might gain up to some tenths of an eV by relaxing.", "At a charge of −4 or above, the vacancy's holes can bond the anions around it in many ways. So further starting structures brought those anions together, or moved one towards the empty site. The most promising new structures, if any, were also relaxed in r²SCAN, and count where it finds them clearly lower. A still lower one isn't ruled out. At a charge of −6 the correction for the cell's size is 3.2 eV. It takes the charge as a point, and hasn't been tested here at so high a charge, so what rests on that state is less sure than usual."]}, "run_times": {"this_property": ["Our DFT code, HSE06 single point with band energies (19 atoms, 3×3×3 k-mesh, bands at 6 k-points): 71 s on 16 vCPUs (AMD EPYC).", "Our DFT code, r²SCAN single point with band energies (19 atoms, 100 k-points, bands at 4 k-points): 12 s on 4 vCPUs (AMD EPYC).", "Our DFT code, r²SCAN DFPT Γ-point phonons, permittivity and Born charges with their ground state (19 atoms, 54 k-points, further k-points of its own for the field's response): 31 s on 16 vCPUs (AMD EPYC).", "pydefect, finite-size charge corrections, 108 runs: 2 to 7 s each on 4 vCPUs, summing to 5.6 min.", "Its runs, timed or not, include those on the perfect crystal, and the semilocal search for the defect's structures."]}}